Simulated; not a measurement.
{"formula": "Ca2IrGa3", "space_group": "R-3m", "property": "orbital make-up of the electronic states", "method": {"name": "r²SCAN, with Löwdin's projections of the states", "program": "our DFT code", "known_error": "In our tests on 61 crystals, our DFT code and VASP agreed within 0.05 eV on a centre and 1 point on a share nine times in ten, but another choice of orbitals often changes a share by 10 to 60% of itself, and typically moves a centre by 0.1 eV, or by 0.3 for an early metal's d and 0.7 for a metal's p."}, "notes": ["Our DFT code projects the states on free atoms' orbitals, made orthogonal by Löwdin's method, and our own script averages over energy, so counts and shares are approximate.", "A shell's centre is the mean energy of the middle 80% of its filled states, over all its element's atoms, and its marks are the means around their 10% and 90% points. Its count includes its share of the bonds, so a formally empty shell has one too.", "Energies are from the Fermi level, and states are counted down to −12 eV, or −17 for Ga 4s and Ga 4p. A shell may have gaps between its marks, so its centre is a mean and needn't be a level. Weight in a distant band can pull a mark far out, and the centre too.", "Densities of states are of both spins, and are converged to about 5%, except beside narrow peaks and in dips. Those at the Fermi level are averaged over about 0.1 eV, so beside a steep edge they take in its tail.", "The rest of the states lies in shells that aren't named, such as most elements' outer s, or in no orbital, as between the atoms. Most metals' empty p shells aren't projected on, so their neighbours' counts and shares take in part of that weight.", "The empty d shell of Ca is projected on for the shares, and not for the counts.", "The d shell of Ca is wide enough to take in part of the neighbours' states, so its weight at the Fermi level can be too high.", "These states are calculated without spin–orbit coupling, which would split Ir 5d."], "values": {"filled_shells": {"Ir 5d": {"electrons_per_atom": 8.3, "centre_eV": -2.53, "lower_mark_eV": -4.2, "upper_mark_eV": -0.9}, "Ga 4s": {"electrons_per_atom": 1.2, "centre_eV": -6.66, "lower_mark_eV": -9.5, "upper_mark_eV": -2.7}, "Ga 4p": {"electrons_per_atom": 2.6, "centre_eV": -3.04, "lower_mark_eV": -7.5, "upper_mark_eV": -0.5}}, "states_at_the_fermi_level_per_eV_per_atom": 0.39, "mean_states_per_eV_per_atom_in_ranges_from_the_fermi_level": {"−1.5 to 0 eV": 0.5, "−0.3 to 0 eV": 0.47, "0 to 0.3 eV": 0.38, "0 to 1.5 eV": 0.41}, "shares_at_the_fermi_level_percent": {"Ga 4p": 41, "Ir 5d": 25, "Ca 3d": 23, "Ga 4s": 4, "the rest": 7}, "states_at_the_fermi_level_per_eV_per_atom_of_its_element": {"Ca 3d": 0.27, "Ir 5d": 0.59, "Ga 4s": 0.034, "Ga 4p": 0.32}}, "structure": {"cell": {"a": 5.445, "c": 13.136}, "sites": [["Ca", "6c", 0, 0, 0.3726], ["Ir", "3a", 0, 0, 0], ["Ga", "9d", 0.5, 0, 0.5]], "relaxed_in": "r²SCAN", "starting_structure": "a calculated one from the Alexandria database"}, "ground_state": {"method": "r²SCAN", "program": "our DFT code", "energy_above_hull_meV_per_atom": 99, "magnetic_order": "none"}, "notes_on_the_results": {"notes": ["Within 1.5 eV of the Fermi level the density of states, per eV and atom and averaged over about 0.1 eV, is highest (0.64) at −0.75 eV. Within 1.5 eV of the Fermi level it is lowest (0.35) at −1.20 eV.", "The remaining notes are on the crystal's structure and ground state.", "The crystal lies 99 meV per atom above another structure of this formula, one from Alexandria in space group P6_3/mmc."]}, "run_times": {"this_property": ["Our DFT code, r²SCAN single point with density of states, 2 runs (6 atoms, 8×8×8 k-mesh, 15×15×15 k-mesh for the density of states): 19 to 20 s each on 16 vCPUs (Intel Xeon).", "Of these, the runs added for the analysis of the shells (methods run: r²SCAN) used 5.1 vCPU-minutes.", "Of these, the runs added for the analysis of the Fermi level (methods run: r²SCAN) used 5.3 vCPU-minutes.", "A calculation may also rest on runs that weren't added for it."]}}